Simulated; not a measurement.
{"formula": "Ag2InGaSe4", "space_group": "I-4", "property": "lattice thermal conductivity", "of": {"temperature_K": 600}, "method": {"name": "the phonons' Boltzmann equation with three-phonon, four-phonon and isotope scattering, and wave-like tunnelling between branches, on forces from r²SCAN+rVV10", "program": "The DFT code, phono3py 4.13 and FourPhonon 1.3, with our own scripts for the force constants", "known_error": "In our tests near 300 K, some in PBEsol, crystals that were too anharmonic for this method or had imaginary modes came out at 0.3 to 4 times the measured value."}, "notes": ["In and Ga are ordered here on sites with like surroundings, over which a real sample may mix them at random. The conductivity is the ordered model's. Scattering by disorder is left out, so the disordered alloy's may be several times lower, above all where it mixes unlike masses.", "An element's sites are numbered in the order in which the structure lists them.", "Wavevectors q are in the reciprocal axes of the conventional cell.", "The remaining notes are on the crystal's structure and ground state.", "r²SCAN+rVV10 puts Cu's and Ag's filled d levels too high, so such a compound's gap is typically 0.6 to 1.1 eV too narrow, and can close."], "caution": "Some of these results are doubtful; see the notes after them.", "values": {"conductivity_W_per_m_K": null}, "structure": {"cell": {"a": 6.048, "c": 11.377}, "sites": [["Ag", "2a", 0, 0, 0], ["Ag", "2c", 0, 0.5, 0.25], ["In", "2b", 0, 0, 0.5], ["Ga", "2d", 0, 0.5, 0.75], ["Se", "8g", 0.2316, 0.2643, 0.6312]], "relaxed_in": "r²SCAN+rVV10", "starting_structure": "a calculated one from the Materials Project"}, "ground_state": {"method": "r²SCAN+rVV10", "program": "dft", "energy_above_hull_meV_per_atom": 1, "magnetic_order": "none"}, "notes_on_the_results": {"notes": ["The conductivity isn't settled, since in displacements as large as thermal motion's at 600 K the cubic forces are 32.1% of the harmonic ones, and we trust force constants of the lattice at rest only up to 30%. The fitted force constants give no imaginary phonon.", "Its phonons' widths are on average 17.1% of their frequencies, counting none as over 100%, where we trust this perturbation theory only up to 8%. Without four-phonon scattering, whose calculated rates are unsure once they are so high, the mean width would be 9.8%. The solution itself came to 0.34 W/(m K), as a mean over directions. That and the figures below may be far off, and count as no values. In our tests, crystals that were too anharmonic mostly came out at 0.4 to 0.9 times their measured conductivities, but CuI at 4 times. The force constants were fitted to the forces in 178 randomly displaced supercells, with Born charges found by perturbation theory with r²SCAN.", "By direction, the solution came to 0.35 W/(m K) in the plane of a and b, and 0.32 along c.", "The heat capacity is 1.57 MJ/(m³ K). In displacements as large as classical thermal motion's, the cubic forces are 32% of the harmonic ones. The strongest bonds set that figure, which says little of a loosely held atom. Over all the modes, most of which carry little heat, the phonons' widths are on average 17.1% of their frequencies, and would be 9.8% without four-phonon scattering. Four-phonon collisions make 50% of the scattering of those that carry the heat.", "Half of the heat is carried by phonons below 35 cm⁻¹, and nine tenths below 92, in a spectrum that reaches 255. Half is carried by free paths of over 1.3 nm, in modes that hold 2.4% of the heat capacity. Half is carried by phonons that are faster than 1.2 km/s, and half by those that live longer than 1.0 ps. These medians follow whichever modes still carry the heat, so more scattering can raise them.", "By frequency, in steps of 20 cm⁻¹ from zero, the shares of the heat are 21, 36, 13, 11, 11, 3 and 1%, with 4% above 140. By branch, counted from the lowest at each wavevector, the first 6 carry 16, 12, 7, 7, 19 and 5%, and the other 18 together 33%.", "These are the 8 modes with the largest shares of the heat on this mesh of 1,210 wavevectors, each with its number of equivalent wavevectors, its frequency, speed and lifetime, and their joint share: branch 5 at q = (1/11, 0, 1/5), ×8, 29 cm⁻¹, 3.1 km/s, 2.8 ps, 4.2%; branch 5 at q = (1/11, 1/11, 0), ×4, 26 cm⁻¹, 3.5 km/s, 4.5 ps, 4.0%; branch 1 at q = (1/11, 0, 1/5), ×8, 9 cm⁻¹, 1.1 km/s, 13 ps, 2.7%; branch 2 at q = (1/11, 0, 0), ×4, 8 cm⁻¹, 1.7 km/s, 10 ps, 2.4%; branch 5 at q = (1/11, 1/11, 1/5), ×8, 35 cm⁻¹, 3.0 km/s, 1.6 ps, 2.0%; branch 1 at q = (1/11, 0, 0), ×4, 7 cm⁻¹, 1.5 km/s, 10 ps, 1.8%; branch 1 at q = (1/11, 1/11, 1/5), ×8, 11 cm⁻¹, 1.2 km/s, 8.6 ps, 1.8%; branch 1 at q = (1/11, 1/11, 0), ×4, 9 cm⁻¹, 1.2 km/s, 15 ps, 1.6%. The modes nearest Γ also stand for the longer waves that the mesh misses, so their shares, and those of the lowest frequencies, depend on the mesh. The four-phonon rates are sampled at random, so the lifetime and share of a mode that is scattered mostly that way can be far off.", "It would be 69% higher without four-phonon scattering, the same with one isotope of each element, and 1% lower by relaxation times, which treat every collision as resisting the flow. Tunnelling between modes gives 59% of it, or 0.20 W/(m K), which is left out of the shares of the heat above. Our own correction for the longest sound waves, which phono3py's mesh samples poorly, gives 3% of the conductivity. In grains of 100 nm, whose walls scatter every phonon, it is 0.34 W/(m K), or 100% as much. Of the heat in those grains, tunnelling aside, half is carried below 36 cm⁻¹ and nine tenths below 93, and the lowest three branches carry 35%. With the bulk crystal's tunnelling, the conductivity within such a grain is 0.34 W/(m K) along a, 0.34 along b and 0.32 along c. Tunnelling isn't calculated again for the mean values without four-phonon scattering, with one isotope of each element and in grains, but is held at 0.20 W/(m K).", "By the fitted force constants, the lowest optical mode at Γ is 18 cm⁻¹, moving the atoms mostly perpendicular to c, with 64% of its kinetic energy on Ag (34% on Ag2 and 30% on Ag1) and 30% on Se; and the lowest mode of the waves that double the cell, at the zone-boundary point q = (0, 0, 1), is 20 cm⁻¹, moving the atoms mostly perpendicular to c, with 68% of its kinetic energy on Ag (36% on Ag2 and 32% on Ag1) and 31% on Se. Under 40 cm⁻¹ the fit can be off by tens of cm⁻¹, and can hide a weak instability.", "At 600 K its phonons are strongly damped. Heat then also shifts their frequencies, which is left out, and can change the value by a third or more.", "A separate calculation of its harmonic spectrum, by frozen waves, found no imaginary mode at its own wavevectors."]}, "run_times": {"this_property": ["Drawing of randomly displaced supercells: 2 s on 4 vCPUs (AMD EPYC).", "r²SCAN+rVV10 single point, 144 runs: from 9 s (32 atoms, 2×2×2 k-mesh) to 39 s (40 atoms, 9 k-points) on 16 vCPUs (AMD EPYC), summing to 38 min.", "r²SCAN+rVV10 single point, 38 runs (24 atoms): from 24 s (9 k-points) to 37 s (12 k-points) on 4 vCPUs (AMD EPYC), summing to 18 min.", "r²SCAN DFPT permittivity and Born charges with their ground state (8 atoms, 200 k-points, further k-points of its own for the field's response): 78 s on 16 vCPUs (AMD EPYC).", "phono3py and FourPhonon, phonon Boltzmann transport with three-phonon scattering and randomly sampled four-phonon processes, after a fit of force constants to given forces (8 atoms, 1,210 three-phonon q-points): 2.9 min on 16 vCPUs (AMD EPYC).", "Together these used 12 vCPU-hours."]}}